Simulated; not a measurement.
{"material": "amorphous Be₂P₂O₇ on 4H-SiC", "family": "amorphous insulators on GaN and silicon carbide", "design": {"channel": "4H-SiC", "host": "P", "guest": "Be", "share": 0.5, "nitrogen": 0}, "what": "one cell of amorphous Be₂P₂O₇", "formula": "Be22O77P22", "method": "Quenched from the melt with the learned potential PET-MAD, which also gave the vibrations, and relaxed with its cell in r²SCAN (our DFT code). The gap with vibrations is from one snapshot, so its difference from the gap at rest is noisy. A gap is at Γ. It passes over one filled level for every 20 anions, and up to as many empty ones that are spread over fewer than ten atoms. The optical permittivity is from r²SCAN in VASP.", "check_against_measurements": {"summary": "Barriers for holes were compared with 18 photoemission values from three groups, mostly of simple oxides on GaN. A change of insulator within one group's values was 0.63 eV off, against 1.03 eV for predicting no change, but among the metal oxides alone it was hardly better than predicting no change. Barriers for electrons failed the same check (1.6 eV off, no better than no change), and oxynitrides, the interface's own dipole and the other properties are unchecked.", "properties": {"barrier for holes": {"bar": "missed, with an error in a change of 0.63 eV, where 0.5 was allowed and predicting no change gives 1.03", "least_change_taken_as_resolved": "0.65 eV"}}, "failed": {"barrier for electrons": "an error in a change of 1.63 eV, against a bar of 0.50 and 1.60 for predicting no change"}}, "known_limit": "Against 12 measured cases on GaN and SiC, ten of this method's conduction edges were within about 0.8 eV, as often high as low. MgO's was about 3 eV too low, and that of an oxide of Al and Ti 1.5 eV too high. So a change in the barrier for electrons between insulators was no better than predicting none.", "caveats": ["By our own rule, a cell is partly crystallised if its cations' strongest Bragg peak is over half a perfect crystal's. Glassy ones have 0.15 to 0.4 of it, and some lie between.", "The hybrid's gaps of these glasses can miss those of real films by about 2 eV either way. Silica's is 9.9 eV against a measured 8.9 (Afanas'ev and Stesmans, 2000), and MgO's barriers on GaN are 2.3 eV for holes and 0.1 for electrons, against a measured 1.2 and 2.8 (Supardan and colleagues, 2019)."], "quench_ps": 14.7, "partly_crystallised": false, "density_g_cm3": 2.115, "optical_permittivity_zz": 2.138, "gap_ev": {"r2scan": 5.778, "hse06": 6.888, "dielectric_dependent_pbe0": 9.905, "dielectric_dependent_pbe0_with_vibrations": 9.762}, "cations": {"Be": {"anions_around": 3.364, "median_bond_angstrom": 1.575}, "P": {"anions_around": 4.0, "median_bond_angstrom": 1.52}}, "largest_force_left_ev_angstrom": 0.061, "structure_from_learned_potential": {"lattice_angstrom": [[11.855, 0.0, 0.0], [0.0, 11.855, 0.0], [0.0, 0.0, 11.855]], "sites_fractional": [["Be", 0.9669, 0.2478, 0.0619], ["P", 0.737, 0.1857, 0.746], ["O", 0.9737, 0.5249, 0.4975], ["Be", 0.679, 0.8332, 0.3791], ["O", 0.0015, 0.0698, 0.1982], ["O", 0.8346, 0.0031, 0.3157], ["O", 0.1868, 0.7077, 0.7088], ["P", 0.9997, 0.5081, 0.823], ["P", 0.9261, 0.4094, 0.4828], ["O", 0.8863, 0.2018, 0.3213], ["P", 0.7033, 0.0428, 0.3148], ["O", 0.6689, 0.6749, 0.563], ["Be", 0.5418, 0.0826, 0.8232], ["O", 0.3697, 0.3408, 0.8553], ["O", 0.229, 0.0826, 0.1745], ["O", 0.3409, 0.5413, 0.808], ["Be", 0.4643, 0.0589, 0.6409], ["O", 0.7168, 0.4967, 0.7156], ["O", 0.308, 0.705, 0.3211], ["P", 0.1891, 0.7159, 0.5757], ["O", 0.732, 0.3173, 0.2241], ["O", 0.0867, 0.209, 0.045], ["O", 0.3548, 0.0107, 0.5909], ["O", 0.5787, 0.3557, 0.6405], ["O", 0.7782, 0.5307, 0.0085], ["P", 0.5964, 0.4658, 0.6983], ["O", 0.5399, 0.0567, 0.96], ["O", 0.1186, 0.0135, 0.997], ["Be", 0.6577, 0.2219, 0.173], ["O", 0.0103, 0.0557, 0.412], ["O", 0.0734, 0.7182, 0.5255], ["Be", 0.9489, 0.7477, 0.1128], ["Be", 0.1175, 0.0866, 0.4818], ["O", 0.313, 0.8976, 0.2314], ["O", 0.8704, 0.1824, 0.9947], ["Be", 0.1382, 0.3037, 0.4579], ["O", 0.4535, 0.7028, 0.9713], ["O", 0.2437, 0.9186, 0.7469], ["P", 0.5379, 0.6798, 0.5839], ["P", 0.8556, 0.3162, 0.2593], ["O", 0.5201, 0.5588, 0.6392], ["O", 0.552, 0.2244, 0.0978], ["O", 0.5426, 0.9908, 0.7259], ["Be", 0.6411, 0.1388, 0.5377], ["O", 0.0184, 0.843, 0.067], ["Be", 0.8214, 0.4038, 0.6875], ["O", 0.2109, 0.4061, 0.4417], ["P", 0.4854, 0.1272, 0.0479], ["O", 0.3518, 0.8942, 0.9841], ["O", 0.8532, 0.7648, 0.1956], ["O", 0.3841, 0.3544, 0.5502], ["O", 0.375, 0.1863, 0.9985], ["O", 0.7156, 0.8353, 0.6963], ["P", 0.8084, 0.6779, 0.2807], ["O", 0.3589, 0.0696, 0.3393], ["Be", 0.5882, 0.8742, 0.7064], ["O", 0.6369, 0.9342, 0.314], ["O", 0.144, 0.0136, 0.5839], ["O", 0.809, 0.0878, 0.8109], ["Be", 0.1853, 0.8164, 0.8047], ["Be", 0.4972, 0.5982, 0.0341], ["Be", 0.3571, 0.6257, 0.4281], ["P", 0.9002, 0.5563, 0.9857], ["O", 0.0694, 0.8531, 0.8616], ["P", 0.3421, 0.2109, 0.8709], ["Be", 0.23, 0.6183, 0.8077], ["O", 0.5389, 0.4623, 0.8202], ["O", 0.8767, 0.405, 0.3519], ["O", 0.2994, 0.7272, 0.1103], ["O", 0.7871, 0.5646, 0.2242], ["O", 0.9683, 0.4467, 0.9449], ["O", 0.6261, 0.1855, 0.8075], ["O", 0.19, 0.1853, 0.4415], ["O", 0.9638, 0.6225, 0.0722], ["O", 0.4388, 0.0492, 0.1457], ["O", 0.438, 0.4857, 0.9952], ["O", 0.0124, 0.1394, 0.8421], ["O", 0.9484, 0.4501, 0.726], ["O", 0.9198, 0.6128, 0.864], ["O", 0.8247, 0.3836, 0.555], ["P", 0.0379, 0.9177, 0.9653], ["O", 0.4804, 0.7719, 0.217], ["P", 0.9043, 0.1045, 0.8984], ["P", 0.9429, 0.0802, 0.3092], ["P", 0.4157, 0.4635, 0.8719], ["O", 0.7346, 0.1432, 0.6257], ["O", 0.8772, 0.6783, 0.3849], ["P", 0.3445, 0.7711, 0.9832], ["P", 0.7584, 0.7758, 0.5913], ["O", 0.9174, 0.9783, 0.9439], ["O", 0.2528, 0.7261, 0.899], ["O", 0.2692, 0.6291, 0.5307], ["O", 0.2481, 0.8349, 0.5522], ["O", 0.0128, 0.3153, 0.4868], ["O", 0.8701, 0.7189, 0.5998], ["O", 0.3918, 0.5014, 0.3919], ["O", 0.4149, 0.1451, 0.7923], ["O", 0.3673, 0.2921, 0.3531], ["Be", 0.1143, 0.1543, 0.9275], ["Be", 0.7117, 0.5537, 0.1198], ["O", 0.5928, 0.6035, 0.1239], ["O", 0.2189, 0.1972, 0.8585], ["P", 0.3309, 0.0288, 0.2233], ["O", 0.6898, 0.1019, 0.203], ["Be", 0.4843, 0.2826, 0.5838], ["O", 0.4774, 0.6861, 0.474], ["Be", 0.582, 0.6942, 0.2166], ["Be", 0.3067, 0.1825, 0.385], ["P", 0.2479, 0.9502, 0.6235], ["Be", 0.1105, 0.0971, 0.1136], ["O", 0.9329, 0.3306, 0.1599], ["O", 0.1216, 0.5357, 0.824], ["O", 0.7396, 0.8533, 0.4892], ["O", 0.6812, 0.721, 0.3061], ["O", 0.51, 0.7719, 0.667], ["Be", 0.9523, 0.6588, 0.5031], ["O", 0.6794, 0.1171, 0.4142], ["O", 0.5169, 0.1583, 0.5694], ["P", 0.3394, 0.3918, 0.433], ["P", 0.3531, 0.7701, 0.2245], ["O", 0.8013, 0.2939, 0.7611]]}, "structure_after_r2scan": {"lattice_angstrom": [[11.892, 0.163, -0.144], [0.163, 11.83, -0.101], [-0.144, -0.101, 11.79]], "sites_fractional": [["Be", 0.9647, 0.249, 0.0651], ["P", 0.7363, 0.1759, 0.7454], ["O", 0.967, 0.5267, 0.5078], ["Be", 0.6777, 0.8344, 0.3742], ["O", 0.0023, 0.0749, 0.2005], ["O", 0.8392, 0.0057, 0.3158], ["O", 0.1828, 0.7106, 0.7068], ["P", 0.0058, 0.503, 0.8211], ["P", 0.924, 0.4108, 0.4877], ["O", 0.8823, 0.2053, 0.3228], ["P", 0.7073, 0.0447, 0.3098], ["O", 0.6712, 0.6715, 0.5711], ["Be", 0.5381, 0.091, 0.825], ["O", 0.3395, 0.3498, 0.871], ["O", 0.2298, 0.0865, 0.1807], ["O", 0.3434, 0.5438, 0.7977], ["Be", 0.4622, 0.0565, 0.6383], ["O", 0.7081, 0.4789, 0.7246], ["O", 0.312, 0.7061, 0.3192], ["P", 0.186, 0.7201, 0.5739], ["O", 0.7294, 0.3233, 0.2224], ["O", 0.0843, 0.2098, 0.0471], ["O", 0.3501, 0.0088, 0.5962], ["O", 0.5898, 0.3556, 0.5977], ["O", 0.7901, 0.5319, 0.0024], ["P", 0.593, 0.4509, 0.6827], ["O", 0.5375, 0.0653, 0.9623], ["O", 0.1199, 0.0118, 0.0033], ["Be", 0.6547, 0.2267, 0.1749], ["O", 0.0123, 0.0621, 0.4157], ["O", 0.0711, 0.7187, 0.5202], ["Be", 0.9558, 0.7494, 0.1171], ["Be", 0.1179, 0.0949, 0.4875], ["O", 0.3177, 0.8986, 0.2305], ["O", 0.8673, 0.184, 0.9982], ["Be", 0.1389, 0.3074, 0.4596], ["O", 0.455, 0.7054, 0.967], ["O", 0.241, 0.9196, 0.752], ["P", 0.5401, 0.6782, 0.5872], ["P", 0.8524, 0.3204, 0.2609], ["O", 0.5216, 0.5583, 0.6416], ["O", 0.5423, 0.2289, 0.1079], ["O", 0.5375, 0.9933, 0.7305], ["Be", 0.6387, 0.1317, 0.535], ["O", 0.0269, 0.8416, 0.0739], ["Be", 0.8206, 0.3926, 0.6912], ["O", 0.2079, 0.41, 0.4414], ["P", 0.4797, 0.1319, 0.0528], ["O", 0.3475, 0.8949, 0.9852], ["O", 0.8571, 0.7677, 0.1947], ["O", 0.3784, 0.3528, 0.5571], ["O", 0.3666, 0.1893, 0.0038], ["O", 0.7135, 0.8388, 0.7003], ["P", 0.8141, 0.6806, 0.2769], ["O", 0.3648, 0.0688, 0.3439], ["Be", 0.5854, 0.8753, 0.7121], ["O", 0.6449, 0.9356, 0.3034], ["O", 0.1412, 0.0262, 0.5938], ["O", 0.8041, 0.0788, 0.8176], ["Be", 0.1826, 0.8178, 0.8064], ["Be", 0.5098, 0.6, 0.0191], ["Be", 0.3591, 0.6275, 0.4294], ["P", 0.9111, 0.5577, 0.9842], ["O", 0.0679, 0.8533, 0.8652], ["P", 0.3321, 0.2158, 0.8755], ["Be", 0.2296, 0.6183, 0.8023], ["O", 0.5148, 0.4137, 0.7834], ["O", 0.8728, 0.4091, 0.3558], ["O", 0.3039, 0.7263, 0.1081], ["O", 0.7976, 0.5668, 0.2179], ["O", 0.9835, 0.4478, 0.9467], ["O", 0.6255, 0.1879, 0.8036], ["O", 0.1926, 0.1875, 0.4453], ["O", 0.9727, 0.6257, 0.0718], ["O", 0.4378, 0.05, 0.1471], ["O", 0.4645, 0.4861, 0.972], ["O", 0.0064, 0.1313, 0.8463], ["O", 0.9484, 0.4381, 0.7305], ["O", 0.927, 0.6108, 0.8614], ["O", 0.8251, 0.3809, 0.5572], ["P", 0.0402, 0.9162, 0.9727], ["O", 0.4839, 0.7687, 0.2185], ["P", 0.9011, 0.1005, 0.9046], ["P", 0.9439, 0.0846, 0.311], ["P", 0.4136, 0.4565, 0.8574], ["O", 0.7318, 0.1268, 0.6261], ["O", 0.8806, 0.6814, 0.3844], ["P", 0.3443, 0.7716, 0.9821], ["P", 0.7545, 0.7775, 0.5945], ["O", 0.9175, 0.9768, 0.9553], ["O", 0.252, 0.7251, 0.8981], ["O", 0.2713, 0.636, 0.5299], ["O", 0.2367, 0.8412, 0.5529], ["O", 0.0146, 0.3179, 0.4881], ["O", 0.8697, 0.7255, 0.6009], ["O", 0.39, 0.4994, 0.3991], ["O", 0.4138, 0.162, 0.7964], ["O", 0.366, 0.2911, 0.3583], ["Be", 0.1109, 0.1501, 0.9302], ["Be", 0.7224, 0.555, 0.1118], ["O", 0.6033, 0.6064, 0.1125], ["O", 0.2122, 0.1892, 0.8586], ["P", 0.3336, 0.0297, 0.2262], ["O", 0.6947, 0.1066, 0.1996], ["Be", 0.485, 0.2791, 0.5723], ["O", 0.4801, 0.6849, 0.4751], ["Be", 0.5885, 0.694, 0.2088], ["Be", 0.3081, 0.1817, 0.3894], ["P", 0.243, 0.9544, 0.6297], ["Be", 0.111, 0.0997, 0.118], ["O", 0.9304, 0.3328, 0.1639], ["O", 0.1258, 0.5313, 0.814], ["O", 0.7262, 0.852, 0.4917], ["O", 0.686, 0.7219, 0.3002], ["O", 0.5107, 0.7711, 0.6714], ["Be", 0.9501, 0.6617, 0.5046], ["O", 0.6779, 0.1177, 0.4108], ["O", 0.5139, 0.1522, 0.5659], ["P", 0.3361, 0.3927, 0.4379], ["P", 0.3573, 0.7695, 0.224], ["O", 0.8058, 0.2797, 0.7576]]}, "run_times": ["r²SCAN and HSE06 on the channel's crystal in our DFT code (8 atoms): 8 s on 16 vCPUs (Intel Xeon).", "melt, quench and vibrations of the glass with PET-MAD, 6 runs (121 atoms): 2,097 to 3,179 s each on 4 vCPUs (AMD EPYC).", "r²SCAN relaxation of the glass in our DFT code, 6 runs (121 atoms): 246 to 462 s each on 16 vCPUs (Intel Xeon).", "levels of the glass in our DFT code, once with HSE06 and twice with dielectric-dependent PBE0, 6 runs (121 atoms): 298 to 713 s each on 16 vCPUs (Intel Xeon).", "melt and quench of the insulator on the channel with PET-MAD, 10 runs (290 atoms): 1,028 to 1,959 s each on 16 vCPUs (AMD EPYC, Intel Xeon).", "r²SCAN relaxation of the stack in our DFT code, 10 runs (386 atoms): 204 to 654 s each on 16 vCPUs (Intel Xeon)."]}